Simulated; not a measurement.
{"material": "amorphous SiO₂/largely crystalline HfO₂ with an oxide layer of 75% P and 25% Sr", "family": "dipole layers between amorphous silica and largely crystalline hafnia", "design": {"dopant": "Sr", "codopant": "P", "share": 75}, "added_cations_1e14_per_cm2": {"P": 5.44, "Sr": 1.81}, "method": "Learned potentials made this structure. NEP89 quenched the two films, and PET-MAD relaxed them, and then, with every mass set to 25 u, melted the middle of the stack at 5000 K, held it at 3200 K for 4.5 ps, cooled it to 1400 K in 9 ps and then to 100 K, and relaxed it. r²SCAN at 500 eV (PAW, Γ point, dipole correction) then relaxed it for up to 12 steps, towards 0.12 eV/Å. Atoms tagged 0 stayed where the potentials put them, and those tagged 2 moved as one body. The undoped stacks' and crystalline oxides' values were calculated beforehand in the DFT code, with the same PAW files. A threshold shift is the vacuum step of a blank, which is the same stack with a layer of HfO₂, less this stack's. In trials with P alone, no chain of bonds joined the silica to the hafnia in 3 of 16 cells. The shift of such a cell is that of two separate faces with the oxide between them, and not of a bonded gate stack.", "check_against_measurements": "This method missed its check: for six elements, differences between mean shifts were 0.32 V off, where 0.25 was allowed and predicting no change gives 0.44. That supports a large change's direction, and not its size. The other quantities are unchecked. No measured shift was compared for P. Measured with Sr alone, in other stacks: the most negative of five caps of unknown dose (Kirsch et al., Applied Physics Letters, 2008), whose shifts were 0.25 to 0.6 V in size (Sivasubramani et al., VLSI Symposium 2007).", "limits": "There is no silicon channel, gate metal or fixed charge, and the layer was put at the interface by hand. The potentials have no explicit long-range electrostatics. PET-MAD's energies favour large dipoles more than r²SCAN's do, so it probably exaggerates differences between layers. The slab's free faces can set its gap. The melt's height is fixed by an assumed volume for each oxide, which the added thickness mostly repeats.", "note": "This is one small glass. Its step scatters from glass to glass by 0.6 to 1.2 V, depending on the layer, so only the mean of many is a prediction. A state's shares are as the DFT code divides it among the atoms, and another division would give other shares.", "zero_of_the_shifts": "The blank only adds HfO₂ to HfO₂, which should shift nothing, yet its vacuum step lies 0.26 ± 0.05 V from that of the stack with no layer, for an unknown cause. So the zero of these shifts is unsure by about that much, and those from the blank were mostly more negative than the measured ones.", "threshold_shift_of_all_cells_V": {"mean": -0.526, "standard_error": 0.096, "cells": 126, "mean_from_the_stack_with_no_layer": -0.262}, "r2SCAN": {"vacuum_step_hafnia_less_silica_eV": -0.954, "slab_gap_eV": 3.549, "highest_filled_state_shares": {"Si": 0.0, "O": 0.96, "Hf": 0.01, "Sr": 0.01, "P": 0.02}, "lowest_empty_state_shares": {"Si": 0.0, "O": 0.4, "Hf": 0.6, "Sr": 0.0, "P": 0.0}, "threshold_shift_V": 0.333, "largest_force_left_eV_per_angstrom": 0.089, "dopants": {"P": {"effective_coordination_number": 3.89, "oxygen_bond_angstrom": 1.535, "share_of_its_oxygens_on_Si": 0.23, "share_of_its_oxygens_on_Hf": 0.41}, "Sr": {"effective_coordination_number": 4.68, "oxygen_bond_angstrom": 2.488, "share_of_its_oxygens_on_Si": 0.1, "share_of_its_oxygens_on_Hf": 0.3}}, "Si_O_Si_bridges": 45, "oxygens_on_one_Si": 6, "O_O_bonds": 0}, "structure_from_the_learned_potentials": {"cell_angstrom": [10.5, 10.5, 30.0], "elements": "Si O O Si Si O O O O Si O O O Si O Si O Si O O O O Si O Si Si Si Si O O Si O O O Si Si Si Si O O O O Si O O O Si O O O O O O O O Si O O O O O O O O O Si O Si O Si O Si O O O Hf O O Hf O Hf Hf Hf O O Hf Hf O Hf O O O Hf O Hf O O O O O Hf Hf O O Hf O Hf O O O O O O Hf Hf O O Hf O O O O O Hf O Hf O O O Hf O Hf O O O Hf Hf O O Hf O O O O Sr O O O O O P O O O O O Sr P O P O P P O O O O P O", "tags": "0111101011101010110111000111001100110100100001010011111111011110001000012122112121212112222112111121222122111121111221221211222222122112121121211111111111111111111111111", "positions_angstrom": [[6.169, 8.598, 8.466], [1.35, 9.99, 11.154], [9.876, 3.173, 9.68], [10.215, 10.009, 10.897], [9.402, 4.481, 10.5], [3.147, 6.063, 6.707], [1.996, 4.813, 10.995], [7.966, 6.501, 5.963], [5.545, 7.99, 9.834], [4.883, 8.634, 13.355], [1.209, 8.929, 13.526], [3.481, 0.656, 8.126], [9.297, 2.645, 13.881], [1.668, 5.991, 7.397], [6.144, 8.417, 12.338], [1.436, 3.488, 6.098], [9.641, 10.076, 12.441], [0.094, 10.074, 13.775], [7.749, 8.847, 8.657], [1.313, 3.472, 13.346], [4.923, 1.236, 10.162], [1.7, 7.375, 11.398], [9.06, 3.06, 6.443], [9.16, 4.525, 7.088], [2.323, 1.757, 8.314], [8.613, 4.012, 13.319], [6.566, 4.474, 11.247], [1.374, 6.186, 10.366], [2.502, 4.258, 5.084], [5.231, 5.897, 5.307], [8.771, 7.839, 9.4], [7.161, 3.708, 12.596], [0.892, 1.212, 8.836], [1.892, 6.64, 8.876], [6.389, 7.423, 11.114], [0.371, 2.556, 14.266], [6.396, 6.218, 6.45], [2.012, 8.802, 12.098], [6.425, 4.864, 7.388], [9.197, 1.808, 7.477], [0.515, 3.144, 15.819], [5.918, 7.503, 7.306], [6.14, 3.351, 6.811], [2.119, 2.193, 6.762], [5.834, 2.175, 7.88], [3.02, 2.835, 9.345], [3.899, 4.96, 5.734], [3.577, 8.96, 12.406], [10.445, 3.09, 5.503], [4.702, 3.563, 6.062], [4.968, 5.054, 17.524], [8.678, 5.129, 14.483], [10.321, 5.771, 10.184], [9.581, 4.426, 12.101], [5.962, 5.934, 11.58], [4.162, 2.648, 10.508], [5.363, 3.719, 10.506], [9.36, 0.647, 10.078], [7.493, 2.953, 5.928], [3.424, 2.857, 11.954], [7.948, 7.299, 10.692], [10.008, 8.656, 10.028], [0.792, 1.015, 14.055], [9.209, 6.753, 8.294], [0.376, 6.528, 6.476], [5.028, 0.92, 8.545], [5.269, 9.66, 14.471], [9.854, 1.72, 8.959], [5.696, 10.062, 8.045], [9.309, 6.097, 6.846], [1.32, 4.409, 7.457], [2.434, 4.091, 12.372], [7.234, 10.065, 23.098], [8.965, 0.83, 21.192], [1.98, 2.33, 24.863], [5.484, 3.701, 23.388], [8.94, 8.618, 21.231], [8.834, 5.39, 17.057], [3.736, 6.285, 24.491], [2.119, 0.886, 20.814], [1.984, 3.7, 23.39], [5.565, 10.022, 19.623], [8.983, 8.952, 23.391], [7.298, 0.654, 19.314], [5.487, 5.14, 24.914], [7.289, 2.06, 20.784], [0.189, 7.109, 20.746], [7.232, 7.54, 22.906], [0.236, 6.286, 24.491], [0.231, 7.538, 22.906], [8.984, 7.581, 24.864], [5.233, 6.209, 20.673], [1.794, 9.847, 19.496], [5.486, 10.39, 24.914], [1.952, 4.613, 19.351], [5.461, 0.939, 21.086], [8.889, 6.129, 20.837], [0.156, 5.468, 19.281], [1.981, 7.58, 24.866], [0.105, 0.575, 19.332], [1.983, 8.95, 23.392], [7.236, 6.286, 24.49], [3.729, 7.538, 22.907], [7.136, 8.662, 19.278], [0.234, 1.037, 24.488], [0.234, 10.064, 23.1], [0.178, 1.933, 20.851], [5.537, 3.463, 21.27], [0.22, 8.505, 19.322], [4.63, 7.077, 13.985], [0.23, 2.288, 22.904], [3.704, 8.958, 19.51], [9.411, 3.007, 17.939], [8.759, 4.778, 19.044], [7.178, 7.265, 20.722], [8.984, 10.39, 24.914], [3.727, 2.288, 22.905], [5.591, 4.635, 19.426], [0.236, 4.816, 23.101], [1.985, 10.389, 24.915], [1.798, 3.41, 21.133], [5.481, 2.331, 24.86], [2.153, 6.178, 20.676], [3.69, 7.518, 20.871], [1.987, 5.138, 24.916], [3.734, 1.037, 24.489], [8.981, 2.331, 24.86], [3.734, 4.815, 23.101], [5.482, 7.581, 24.862], [8.984, 3.702, 23.388], [7.155, 3.408, 19.259], [7.235, 1.038, 24.487], [3.733, 10.064, 23.101], [9.149, 3.362, 20.962], [3.761, 3.708, 19.465], [5.483, 8.952, 23.39], [3.773, 2.164, 20.791], [7.229, 2.29, 22.904], [7.134, 5.969, 19.102], [8.924, 9.895, 19.616], [8.985, 5.14, 24.914], [5.522, 8.685, 21.296], [7.235, 4.817, 23.098], [3.056, 5.356, 13.2], [6.486, 8.561, 16.335], [4.16, 1.172, 18.992], [3.994, 1.67, 16.448], [7.217, 3.788, 15.99], [2.663, 5.861, 17.918], [1.325, 2.842, 18.163], [4.2, 5.615, 14.232], [1.892, 8.654, 21.296], [5.162, 4.505, 14.182], [3.418, 5.641, 15.608], [7.811, 4.598, 10.208], [6.94, 6.354, 15.737], [5.894, 2.112, 15.017], [3.932, 6.082, 17.071], [7.937, 0.808, 15.85], [3.899, 0.633, 17.513], [9.765, 9.734, 15.148], [7.829, 5.161, 15.893], [0.145, 2.555, 17.228], [10.392, 1.04, 16.764], [2.523, 10.446, 17.637], [8.917, 9.64, 17.462], [4.402, 7.485, 17.049], [9.154, 0.103, 16.325], [5.112, 10.157, 17.518]]}, "structure_after_r2SCAN": {"cell_angstrom": [10.5, 10.5, 30.0], "elements": "Si O O Si Si O O O O Si O O O Si O Si O Si O O O O Si O Si Si Si Si O O Si O O O Si Si Si Si O O O O Si O O O Si O O O O O O O O Si O O O O O O O O O Si O Si O Si O Si O O O Hf O O Hf O Hf Hf Hf O O Hf Hf O Hf O O O Hf O Hf O O O O O Hf Hf O O Hf O Hf O O O O O O Hf Hf O O Hf O O O O O Hf O Hf O O O Hf O Hf O O O Hf Hf O O Hf O O O O Sr O O O O O P O O O O O Sr P O P O P P O O O O P O", "tags": "0111101011101010110111000111001100110100100001010011111111011110001000012122112121212112222112111121222122111121111221221211222222122112121121211111111111111111111111111", "positions_angstrom": [[6.169, 8.598, 8.466], [1.313, 9.965, 11.158], [9.853, 3.175, 9.661], [10.187, 9.976, 10.86], [9.353, 4.474, 10.478], [3.147, 6.063, 6.707], [1.886, 4.729, 10.95], [7.966, 6.501, 5.963], [5.544, 8.01, 9.838], [4.777, 8.544, 13.35], [1.117, 8.814, 13.49], [3.481, 0.656, 8.126], [9.191, 2.507, 13.735], [1.668, 5.991, 7.397], [6.078, 8.367, 12.376], [1.436, 3.488, 6.098], [9.546, 9.96, 12.368], [-0.042, 9.913, 13.722], [7.749, 8.847, 8.657], [1.239, 3.312, 13.325], [4.91, 1.247, 10.158], [1.653, 7.323, 11.374], [9.06, 3.06, 6.443], [9.16, 4.525, 7.088], [2.323, 1.757, 8.314], [8.51, 3.901, 13.25], [6.514, 4.474, 11.185], [1.329, 6.143, 10.345], [2.502, 4.258, 5.084], [5.231, 5.897, 5.307], [8.761, 7.831, 9.4], [7.068, 3.67, 12.507], [0.892, 1.212, 8.836], [1.892, 6.64, 8.876], [6.37, 7.427, 11.122], [0.238, 2.397, 14.198], [6.396, 6.218, 6.45], [1.946, 8.744, 12.08], [6.425, 4.864, 7.388], [9.197, 1.808, 7.477], [0.276, 2.906, 15.785], [5.918, 7.503, 7.306], [6.14, 3.351, 6.811], [2.119, 2.193, 6.762], [5.834, 2.175, 7.88], [3.012, 2.851, 9.312], [3.899, 4.96, 5.734], [3.51, 8.897, 12.374], [10.445, 3.09, 5.503], [4.702, 3.563, 6.062], [4.587, 4.496, 17.328], [8.584, 4.989, 14.442], [10.266, 5.771, 10.176], [9.508, 4.383, 12.076], [5.932, 5.933, 11.54], [4.132, 2.654, 10.486], [5.296, 3.755, 10.437], [9.356, 0.64, 10.063], [7.493, 2.953, 5.928], [3.368, 2.825, 11.918], [7.936, 7.329, 10.709], [10.023, 8.643, 9.961], [0.643, 0.85, 14.039], [9.209, 6.753, 8.294], [0.376, 6.528, 6.476], [5.028, 0.92, 8.545], [5.114, 9.549, 14.496], [9.854, 1.72, 8.959], [5.696, 10.062, 8.045], [9.309, 6.097, 6.846], [1.32, 4.409, 7.457], [2.315, 4.008, 12.336], [6.764, 9.637, 22.928], [8.51, 0.429, 21.013], [1.51, 1.901, 24.694], [5.015, 3.272, 23.218], [8.474, 8.216, 21.056], [8.508, 5.142, 16.998], [3.266, 5.856, 24.321], [1.653, 0.487, 20.648], [1.514, 3.271, 23.22], [5.096, 9.62, 19.45], [8.514, 8.523, 23.221], [6.83, 0.255, 19.139], [5.017, 4.711, 24.744], [6.827, 1.646, 20.613], [-0.266, 6.724, 20.586], [6.763, 7.111, 22.737], [-0.234, 5.858, 24.321], [-0.239, 7.11, 22.736], [8.514, 7.152, 24.694], [4.762, 5.804, 20.511], [1.326, 9.456, 19.326], [5.016, 9.961, 24.744], [1.54, 4.258, 19.252], [4.993, 0.521, 20.921], [8.43, 5.736, 20.678], [-0.263, 5.089, 19.161], [1.511, 7.151, 24.696], [-0.355, 0.185, 19.166], [1.513, 8.522, 23.222], [6.766, 5.857, 24.32], [3.259, 7.11, 22.738], [6.696, 8.266, 19.082], [-0.236, 0.608, 24.318], [-0.236, 9.635, 22.93], [-0.27, 1.549, 20.674], [5.101, 3.04, 21.101], [-0.24, 8.108, 19.145], [4.487, 6.982, 13.971], [-0.24, 1.859, 22.734], [3.231, 8.59, 19.366], [9.009, 2.692, 17.759], [8.329, 4.405, 18.927], [6.713, 6.87, 20.544], [8.514, 9.961, 24.744], [3.258, 1.859, 22.735], [5.156, 4.211, 19.294], [-0.234, 4.387, 22.931], [1.515, 9.96, 24.745], [1.347, 3.012, 20.992], [5.012, 1.902, 24.69], [1.703, 5.787, 20.579], [3.237, 7.123, 20.701], [1.517, 4.709, 24.746], [3.265, 0.608, 24.319], [8.511, 1.902, 24.69], [3.264, 4.386, 22.931], [5.012, 7.152, 24.692], [8.514, 3.273, 23.218], [6.723, 3.0, 19.092], [6.765, 0.609, 24.317], [3.264, 9.635, 22.931], [8.694, 2.966, 20.8], [3.317, 3.312, 19.345], [5.014, 8.523, 23.22], [3.31, 1.746, 20.63], [6.76, 1.862, 22.734], [6.673, 5.557, 18.959], [8.471, 9.51, 19.451], [8.515, 4.711, 24.744], [5.069, 8.276, 21.113], [6.765, 4.388, 22.928], [2.873, 5.323, 13.131], [6.217, 8.236, 16.33], [3.695, 0.785, 18.829], [3.54, 1.307, 16.304], [7.054, 3.531, 15.722], [2.371, 5.492, 17.847], [0.898, 2.46, 18.153], [4.012, 5.524, 14.179], [1.415, 8.256, 21.12], [4.926, 4.378, 14.116], [3.168, 5.555, 15.524], [7.768, 4.606, 10.153], [6.686, 6.089, 15.583], [5.579, 1.812, 15.041], [3.673, 5.689, 17.037], [7.672, 0.561, 15.649], [3.437, 0.254, 17.349], [9.544, 9.497, 15.011], [7.611, 4.928, 15.755], [-0.214, 2.25, 17.126], [10.071, 0.759, 16.63], [2.066, 10.058, 17.46], [8.545, 9.351, 17.269], [4.292, 7.014, 17.255], [8.85, -0.172, 16.157], [4.645, 9.775, 17.353]]}, "run_times": ["melt and quench of 2 cells with the learned potential PET-MAD, 64 runs (169 atoms): 3,320 to 8,867 s each on 4 vCPUs (AMD EPYC).", "r²SCAN relaxation, 127 runs (169 atoms): 142 to 1,340 s each on 16 vCPUs (AMD EPYC, Intel Xeon).", "HSE06 single point, 4 runs (169 atoms): 420 to 1,516 s each on 16 vCPUs (AMD EPYC, Intel Xeon)."]}